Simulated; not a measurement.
{"formula": "K2NaAgF6", "space_group": "Fm-3m", "property": "refractive index and optical absorption", "method": {"name": "r²SCAN by independent particles, moved to HSE06's gap, without excitons, local fields, phonons or spin–orbit coupling", "program": "dft", "known_error": "We have no test on magnets, and in our tests on 54 other crystals with direct gaps over 1.2 eV, it missed the refractive index measured below the gap by 3% on average."}, "notes": ["The onsets share the error of HSE06's gap. We have no test on such magnets, and in our tests on 44 magnetic insulators of 3d metals HSE06 missed the measured gap by 0.7 eV on average.", "The remaining notes are on the crystal's structure and ground state.", "r²SCAN can choose the wrong magnetic order, or give one to a crystal that really has none."], "caution": "Some of these results are doubtful; see the notes after them.", "structure": {"cell": {"a": 8.495}, "sites": [["K", "8c", 0.25, 0.25, 0.25], ["Na", "4a", 0, 0, 0], ["Ag", "4b", 0.5, 0.5, 0.5], ["F", "24e", 0.2575, 0, 0]], "relaxed_in": "r²SCAN", "starting_structure": "a calculated one from the Open Quantum Materials Database"}, "values": {"refractive_index_at_long_wavelengths": 1.59, "electronic_permittivity": 2.51, "refractive_index_at_589_nm": 1.64, "abbe_number": 12, "onset_of_direct_absorption_at_1_per_μm_eV": 2.94, "onset_above_band_gap_eV": 0.08, "onset_of_direct_absorption_at_10_per_μm_eV": 3.16, "direct_absorption_at_589_nm_per_μm": 0, "efficiency_of_an_ideal_solar_cell_0.5_μm_thick_by_direct_absorption_percent": 3.9}, "ground_state": {"method": "r²SCAN", "program": "dft", "energy_above_hull_meV_per_atom": 0, "magnetic_order": "antiferromagnetic"}, "notes_on_the_results": {"notes": ["Every transition is moved up by 1.56 eV, which makes the least direct gap 2.91 eV, as in HSE06. The band gap in HSE06 is 2.86 eV, and without phonons nothing is absorbed between the two.", "The transition across r²SCAN's least direct gap is weak: its Kane energy 2|p|²/m is 0.05 eV, as a mean over polarisations. The first transition at that point whose mean Kane energy is 1 eV or more lies 2.70 eV higher.", "Some polarisation reaches 1 per μm at 2.91 eV, and at 3.02 eV all of them do, a spread of 0.11 eV.", "Up to 10 eV, the mean ε₂, smoothed by 0.1 eV, has peaks of 0.87 at 3.2 eV, 4.6 at 4.9 eV and 6.5 at 5.9 eV.", "Sunlight (AM1.5G) offers 2.7 mA/cm² above the band gap of 2.86 eV, of which a film 500 nm thick on a mirror, with no reflection at its front, absorbs 1.7. With only the radiative loss of a perfect absorber with that gap, a film's efficiency would be 3.9%. That is as uncertain as the absorption near the edge.", "The shift exceeds the gap that it corrects, so the strength of the absorption near the edge is uncertain. Where that absorption is strong, the index is uncertain too, even at long wavelengths. In a magnet one shift for all transitions is crude, and those within an ion's own shell, which colour many such crystals, are missing. Its magnetic order, with its orbitals, has less symmetry than the given structure, and so adds to any difference between polarisations. Domains, or warmth, would average that part out.", "The order of its spins splits polarisations that the given structure makes alike, so the spread of the onsets is unsure, and the birefringence may owe something to that order.", "The remaining notes are on the crystal's structure and ground state.", "Without a U, the gap in r²SCAN of a compound with moments on an open d shell can be several times too narrow."]}, "run_times": {"this_property": ["HSE06 single point (20 atoms, 32 k-points, spin-polarised): 17 s on 16 vCPUs (AMD EPYC).", "r²SCAN single point with independent-particle optics (20 atoms, 108 k-points, 152 bands, k·p interpolation between the k-points, spin-polarised): 53 s on 4 vCPUs (AMD EPYC).", "r²SCAN single point with independent-particle optics (20 atoms, 108 k-points, 1 k-point for the optics, 27 empty bands, spin-polarised): 22 s on 16 vCPUs (AMD EPYC).", "Together these used 14 vCPU-minutes."]}}